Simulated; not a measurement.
{"formula": "LiPaTiS4", "space_group": "Imma", "property": "band gap", "method": {"name": "HSE06, without phonons or spin–orbit coupling", "program": "dft", "known_error": "We have no test on such magnets, and in our tests on four magnetic dioxides of actinides HSE06 missed the measured gap by 0.3 eV on average."}, "notes": ["HSE06 can hold up moments and open a false gap in a compound that is really a metal, as many with one d electron or a mixed valence are.", "HSE06 with spin–orbit coupling isn't set up here for magnets.", "Spin–orbit coupling, which is left out, splits a partly filled f shell, and may change this gap markedly.", "The remaining notes are on the crystal's structure and ground state.", "Few compounds of Pa have been made, so a missing competing phase is likelier than usual.", "A partly filled 5f shell has several states in r²SCAN, and a calculation can end in one that is up to 0.1 eV per atom above the lowest, with another gap and another ranking of the magnetic orders.", "r²SCAN puts the filled 5f levels of protactinium too high and the empty ones too low, which can close a gap, and then makes its magnetic order unreliable.", "Without a U, r²SCAN can turn an insulating sulfide or selenide with moments into a metal, as r²SCAN did GaV₄S₈ in our tests, though most such metals had no gap in HSE06 either.", "r²SCAN can give a metal moments that are too large, or that the real one lacks, and can choose the wrong order."], "caution": "The crystal's structure or ground state is in some doubt; see the notes after the results.", "values": {"band_gap_eV": 0.42, "gap_type": "direct", "valence_top_at": "Γ", "conduction_bottom_at": "Γ", "least_direct_gap_eV": 0.42, "band_gap_with_spin_orbit_eV": null}, "structure": {"cell": {"a": 7.276, "b": 8.09, "c": 10.363}, "sites": [["Li", "4e", 0, 0.25, 0.647], ["Pa", "4a", 0, 0, 0], ["Ti", "4c", 0.25, 0.25, 0.25], ["S", "8h", 0, 0.0326, 0.2552], ["S", "8i", 0.2441, 0.25, 0.0042]], "relaxed_in": "r²SCAN", "starting_structure": "a calculated one from the Alexandria database"}, "ground_state": {"method": "r²SCAN", "program": "dft", "energy_above_hull_meV_per_atom": 41, "band_gap_eV": 0.0, "band_gap_with_spin_orbit_eV": 0.0, "magnetic_order": "ferromagnetic"}, "notes_on_the_results": {"notes": ["Both edges belong to the majority spin.", "The remaining notes are on the crystal's structure and ground state.", "The ground state's moments on protactinium are the spins alone, without the orbital moments that spin–orbit coupling brings. The real moments on protactinium, and their order, may be quite different, or they may vanish."]}, "run_times": {"this_property": ["HSE06 single point with band energies, 2 runs (14 atoms, 4×4×4 k-mesh, spin-polarised): 3.8 min (bands at 5 k-points) and 7.3 min (bands at 4 k-points) on 16 vCPUs.", "HSE06 single point with band energies (14 atoms, 4×4×4 k-mesh, bands at 5 k-points, spin-polarised): 7.0 min on 32 vCPUs (Intel Xeon).", "PBEsol+U single point, 2 runs (14 atoms, 2×2×2 k-mesh, spin-polarised): 24 s to 3.9 min each on 4 vCPUs (Intel Xeon).", "PBEsol+U search for the lowest filling of the orbitals (14 atoms, 2×2×2 k-mesh, spin-polarised, light settings): 21 min on 4 vCPUs (Intel Xeon).", "Together these used 8.4 vCPU-hours."]}}